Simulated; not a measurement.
{"formula": "CaNiIn", "space_group": "Pnma", "property": "optical response and colour of a metal", "method": {"name": "r²SCAN", "program": "dft", "known_error": "In our tests on 21 metals, its reflectance near 633 nm missed the measured one by 4 percentage points in the median, but by 19 to 28 in copper, TiN and AuAl₂, and in an earlier test by 38 in VN."}, "notes": ["The spectrum is that of independent particles, without local fields or spin–orbit coupling. The free electrons' damping isn't calculated, but taken as 0.1 eV. The transitions between bands are smeared by 0.1 eV, and their lifetimes, which would smooth peaks and dips, are left out.", "A reflectance is a flat surface's at normal incidence, and the colour is that of its mirror reflection in daylight. They and ε are means over polarisations. The film is free-standing and has that mean ε, and the sunlight is AM1.5G. The sphere is far smaller than the wavelength, and a value for a range is a mean over photon energy.", "The lowest plasmon is taken as the first energy at which ε₁ rises through zero with an ε₂ under 2, or under 5 if that zero is sharp. The strongest peak of energy loss can lie far higher. Over 8 eV ε₁ often grazes zero, so the plasmon can be many eV wide, and another zero could have counted. Its energy hasn't been tested against measurement."], "caution": "The crystal's structure or ground state is in some doubt; see the notes after the results.", "structure": {"cell": {"a": 7.621, "b": 4.691, "c": 7.116}, "sites": [["Ca", "4c", 0.0249, 0.25, 0.19], ["Ni", "4c", 0.3497, 0.25, 0.9321], ["In", "4c", 0.189, 0.25, 0.6085]], "relaxed_in": "r²SCAN", "starting_structure": "a calculated one from the Open Quantum Materials Database"}, "values": {"unscreened_plasma_energy_of_free_electrons_eV": 3.55, "least_unscreened_plasma_energy_over_polarisations_eV": 3.38, "polarisation_of_plasmon_and_onset": "along b", "lowest_plasmon_eV": 11.58, "interband_onset_eV": null, "reflectance_percent": {"450 nm": 49, "550 nm": 52, "633 nm": 53, "650 nm": 53}, "permittivity_at_633_nm": {"ε1": -2.7, "ε2": 14}, "interband_ε2": {"0.5 eV": 54, "0.75 eV": 46, "1 eV": 36, "1.25 eV": 30, "1.5 eV": 20, "2 eV": 14, "3 eV": 9.1, "5 eV": 3.8}, "plasmonic_quality_−ε1/ε2_at_633_nm": 0.19, "colour_CIELAB": {"L*": 77, "a*": 1, "b*": 3, "C*": 3}, "sunlight_absorbed_by_an_opaque_piece_percent": 40, "daylight_through_a_10_nm_film_percent": 33, "width_of_hyperbolic_range_eV": 0.0, "absorption_of_a_small_sphere_in_water_um2_per_um3": {"400 to 700 nm": 23, "700 to 1350 nm": 6.1}, "mean_interband_ε2_from_800_to_2500_nm": 36}, "ground_state": {"method": "r²SCAN", "program": "dft", "energy_above_hull_meV_per_atom": 58, "magnetic_order": "none"}, "notes_on_the_results": {"notes": ["The free electrons' plasma energy is 3.55 eV (3.4 along a, 3.9 along b and 3.4 along c). The plasmon is given for light polarised along b, where the crystal conducts best. That polarisation's ε₁ first rises through zero at 1.85 eV, but with an ε₂ of 12 that is too damped to count as a plasmon. The lowest zero that is sharp, or has little loss, is the plasmon at 11.58 eV.", "Up to 8 eV, the mean ε₂ of the transitions between bands has a local peak of 4.8 at 5.7 eV. For light polarised along b, the ε₂ of the transitions between bands is already over 1 at 0.3 eV, the lowest energy that is looked at, so no onset is given. A clear window, in which it stays under 1 just above the plasmon, is looked for only where the plasmon lies under 5 eV.", "At 633 nm, by axis, ε is −3.2 + 12i along a, 1.4 + 17i along b and −6.4 + 14i along c. Depending on the polarisation, it reflects 51% along a, 49% along b and 59% along c, a contrast of 9 points by the unrounded values.", "Between 0.5 and 5 eV, a small sphere of it in water absorbs with its most prominent peak at 4.76 eV, where its cross-section for each volume is 110 μm² per μm³ and ε is −2.3 + 3.7i for the polarisation that absorbs most. The sphere's plasmon needs ε₁ near −3.5 and a small ε₂.", "From 5.19 eV to 5.60 eV, ε₁ is negative for one polarisation and positive for another, and that is the widest of several such stretches. But to count as hyperbolic it has to be larger in size than ε₂ in both, and no such range is 0.05 eV wide. Within that stretch it comes nearest at 5.48 eV, where ε is −0.42 + 4.4i along a, 0.32 + 5.0i along b and −1.3 + 3.9i along c.", "The remaining notes are on the crystal's structure and ground state.", "Started from a learned potential's guess instead, DFT relaxes the crystal into another form, with space group Pnma and 20.86 Å³ per atom, which is 12 meV per atom lower.", "Another structure of this formula, one built by analogy with a form of CaPdIn, in space group Pnma too but with its atoms arranged differently, lies 11 meV per atom below the crystal."]}, "run_times": {"this_property": ["r²SCAN single point with independent-particle optics (12 atoms, 240 k-points, 120-point k-mesh for the optics, 197 bands, k·p interpolation between the k-points): 4.0 min on 4 vCPUs (Intel Xeon)."]}}